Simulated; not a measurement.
{"fragment": "NiCl", "formula": "NiCl", "covered_by": "I*, 6 in the cell, or 5.2 a nm²", "face": "NiSi(111)", "about": "Part of a network of reactions for the thermal atomic layer deposition of NiSi on itself. The slab was cut from the crystal at rev-vdW-DF2's lattice (a = 5.156, b = 3.364, c = 5.600 Å), and is 8.2 Å thick, with its lowest 57% of atoms held and Ni and Si outermost. In rev-vdW-DF2 it had the lowest surface energy, by only 1 to 3%, of 39 endings of 9 low-index faces that aren't polar, each in its smallest cell, at chemical potentials midway between those of the film's equilibria with its two neighbouring solids. In rev-vdW-DF2's tests of this slab with Cl, CO and an adatom, a finer k-mesh than the energies' moved an energy of adsorption by up to 0.01 eV (0.8%), a wider cell (where the site was the same) by 0.009 eV (0.7%), and more held layers by 0.03 eV (2.3%), where the percentages are of those energies' mean size.", "method": "Plane-wave PAW DFT in our DFT code. rev-vdW-DF2 made the structures and vibrations, from starts that learned potentials proposed, and r²SCAN+rVV10, optB88-vdW and RPBE are single points on those structures. optB88-vdW is close kin to rev-vdW-DF2, so their agreement shows little. RPBE has no dispersion, so it binds large fragments too weakly, to the slab and to each other. A star marks what is adsorbed. Energies are electronic, with no zero-point energy unless they say so. PET-MAD ran with D3 dispersion. The slab is Ni42Si48, with its lowest 51 atoms held, in a cell of 1.16 nm² by 25 Å, with a dipole correction. Its k-mesh is 2×2 shifted for structures and 3×3 shifted for energies, which are extrapolated from a Gaussian smearing of 0.2 eV. Each energy had a search for lower electronic states. rev-vdW-DF2's also tested for a magnet, and the other methods have spin only where it found one. In a bond or a structure the slab's atoms are marked (s) and the layer's (l), and z is from the slab's highest atom under the layer alone. Atoms count as bonded within 1.22 times the sum of their covalent radii plus 0.1 Å, and hollows of different stacking aren't told apart. Wavenumbers are with the slab held still, so by the reduced mass the stretch of a bond to one of its atoms is too low, by up to about half where that atom is much the lighter. The layer is held still too, so the stretch of a heavy atom's bond to one of its light atoms can be several times too low. The layer's copies are spectators, and whatever the equation names is added to them. Every structure has that same count, which stay whole on the slab but are arranged anew, and its energy is taken against the layer alone, as its own search arranged it, which needn't be the lowest way. What is added can squeeze the spectators into the rest of a small cell, which can cost more than on a wide face at this coverage. Only a metal atom that is added, bare or in a complex, may bond to spectators, and not if one of its ligands is their like. Any other bond to one counts as another species, and so as another step. Whether such a layer would form, or last at a process's temperature, isn't tested here.", "the_layer_alone_in_rev-vdW-DF2": {"copies_by_their_bonds": {"I to 1 Si": 4, "I to 1 Ni and 1 Si": 2}}, "known_errors": ["Against 9 binding energies of H, O and small molecules on Ru, Rh and Ir, derived from measurements, the mean absolute error was 0.33 eV (29% of the mean size) in rev-vdW-DF2, 0.49 (43%) in r²SCAN+rVV10, 0.33 (29%) in optB88-vdW and 0.29 (25%) in RPBE. In rev-vdW-DF2, all of them were too strong. RPBE's error is mostly that of NH₃ and two alkanes, which it binds too weakly or not at all. In rev-vdW-DF2, 7 differences between them of over 0.2 eV (0.61 on average) were 25% off, and 100% had the right sign. So rev-vdW-DF2 missed our pass mark (0.2 eV and 25%, with differences under 50% off and 85% right in sign). Trends between faces are barely tested. No measured case had a halogen, a precursor or a large ligand, or was on Mo or a compound.", "In all 26 whole reactions that were checked against tabulated enthalpies (of metal halides, carbonyls and RuO₄), all four methods put the way from the gaseous precursor to the film too far uphill, by a mean 1.6 to 1.9 eV a molecule (47% to 57% of the mean size). Their spread doesn't show this error, and how it's shared among the steps is unknown.", "That check is of clean faces. Among spectators only two values were checked, water's binding among O on Ru and CO's barrier to burning among O on Rh (with 0.44 of a layer, against the measured 0.5), and the mean absolute error was 0.18 eV (20% of the mean size) in rev-vdW-DF2, 0.33 (37%) in r²SCAN+rVV10, 0.18 (21%) in optB88-vdW and 0.27 (30%) in RPBE. These are too few for a pass.", "A lower arrangement may exist. A fragment that is no step's reactant has seldom had such a start.", "Of 161 random states and tops on covered faces, a search twice as long from another seed found one lower by over 0.1 eV for 29 (18%), by 1.12 eV at most, and only a higher one for 25. It found one for 1 of the 2 that had none.", "In 14 random cases with no spin in the narrower cells, VASP's r²SCAN+rVV10 gave the saddles' heights over their two ends within 0.008 eV of this program's on average (1.0% of their mean size), and 0.04 eV at worst."], "search": "The learned potential PET-MAD relaxed 62 starts, and then 32 changes to the lowest. Some were set aside, as it broke up (3 starts); a spectator rose out of contact with the slab (2 starts). Another learned potential relaxed the lowest again. DFT relaxed 4 of the proposed structures.", "reaction": "Ni(solid) + HCl(g) → NiCl* + 0.5 H2(g)", "its_energy_eV": {"covered": {"rev-vdW-DF2": -1.33, "r²SCAN+rVV10": -1.42, "optB88-vdW": -1.28, "RPBE": -0.68, "range": "0.74 eV, 63% of their mean size (0.14 eV without RPBE)", "signs": "agree"}, "clean": {"rev-vdW-DF2": -1.9, "r²SCAN+rVV10": -2.05, "optB88-vdW": -1.91, "RPBE": -1.61}}, "rise_from_the_clean_face_eV": {"rev-vdW-DF2": 0.57, "r²SCAN+rVV10": 0.63, "optB88-vdW": 0.63, "RPBE": 0.93, "range": "0.36 eV, 52% of their mean size (0.06 eV without RPBE)", "signs": "agree"}, "in_rev-vdW-DF2": {"bonded": "Ni to 2 Ni and 3 Si; Cl to 1 Si; Ni to a spectator's I", "bonded_on_the_clean_face": "Ni to 2 Ni and 3 Si; Cl to 1 Si", "bonds_to_the_slab_Å": {"Ni1–Si(s)": [2.26, 2.3, 2.45], "Ni1–Ni(s)": [2.56, 2.62], "Cl2–Si(s)": [2.18]}, "own_bonds_Å": {"Ni1–Cl2": 2.38}, "bader_charge_e": -0.73, "bader_charges_e": {"Ni1": -0.06, "Cl2": -0.67}, "work_function_eV": {"the_layer_alone": 4.92, "with_it": 4.85}, "to_the_nearest_spectators_Å": ["Ni1–I(l) 2.55", "Cl2–I(l) 3.68", "Cl2–I(l) 3.74"], "structure_Å": "Ni1 0.00 0.00 0.56; Cl2 1.72 -0.69 2.05; Ni(s) 1.30 0.90 -1.46; Si(s) -0.75 1.79 -0.67; Si(s) -1.05 -1.80 -0.33; Ni(s) -2.50 0.22 -0.19; Si(s) 2.24 -0.76 -0.06; I(l) -1.83 0.13 2.33; I(l) 3.22 2.67 2.13; I(l) 3.87 -3.74 1.99"}, "run_times": ["a search for a fragment's layers with the learned potential PET-MAD (102 atoms): 2,554 s on 16 vCPUs (AMD EPYC).", "anneals by molecular dynamics, and relaxations with a learned potential, and not DFT (96 atoms): 101 s on one shared H100.", "relaxations with a learned potential, and not DFT, 2 runs (96 to 98 atoms): 1 to 2 s each on one shared H100.", "rev-vdW-DF2 relaxation of a slab in our DFT code, 9 runs (96 to 98 atoms): 73 to 263 s each on 16 vCPUs (AMD EPYC, Intel Xeon).", "rev-vdW-DF2 single point on a slab in our DFT code, with a search for lower electronic states, 3 runs (96 to 98 atoms): 45 to 442 s each on 16 vCPUs (AMD EPYC, Intel Xeon).", "a search for a fragment's poses with the learned potential PET-MAD (92 atoms): 144 s on 16 vCPUs (AMD EPYC).", "a search for a fragment's poses among spectators with the learned potential PET-MAD (98 atoms): 578 s on 16 vCPUs (Intel Xeon).", "r²SCAN+rVV10 single point on a slab in our DFT code, with a search for lower electronic states, 2 runs (96 to 98 atoms): 154 to 209 s each on 16 vCPUs (AMD EPYC).", "optB88-vdW single point on a slab in our DFT code, with a search for lower electronic states, 2 runs (96 to 98 atoms): 68 to 77 s each on 16 vCPUs (AMD EPYC, Intel Xeon).", "RPBE single point on a slab in our DFT code, with a search for lower electronic states, 2 runs (96 to 98 atoms): 62 to 178 s each on 16 vCPUs (AMD EPYC, Intel Xeon).", "rev-vdW-DF2 force constants of an adsorbate by finite differences in our DFT code (98 atoms): 173 s on 16 vCPUs (AMD EPYC)."]}